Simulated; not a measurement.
{"formula": "Ba4As2S", "space_group": "I-42d", "property": "relaxed structure and formation energy", "method": {"name": "r²SCAN+rVV10", "program": "dft", "known_error": "On compounds with a large volume per atom in our tests, it missed measured formation enthalpies by 0.06 eV per atom and volumes by 1.7% on average. Its competing phases and elements may have used one too. Put on one zero, their energies agreed within 0.13 meV per atom in nine of ten, but about one magnetic run in fifty ended in another state."}, "notes": ["A learned potential took the relaxation's first steps, and DFT finished it. No distortion of lower symmetry was looked for, except any that an order of spins or orbitals brings, so the crystal may be unstable against one.", "The hull is built from a list of measured and predicted phases of these elements, in the same method. Most of those were relaxed by a learned potential and then loosely by DFT, which in a few left the potential's cell as it was.", "The formation energy is relative to bcc Ba, grey As and orthorhombic S₈.", "Our list of phases has no other structure of this formula, so none was compared.", "The gap in r²SCAN+rVV10 is typically 20 to 30% too narrow, by our tests."], "values": {"formation_energy_eV_per_atom": -1.691, "energy_above_hull_meV_per_atom": 0, "cohesive_energy_eV_per_atom": 4.28, "band_gap_eV": 1.43, "gap_is_direct": false, "least_direct_gap_eV": 1.44, "density_g_per_cm3": 5.14, "volume_Å3_per_atom": 33.77, "magnetic_order": "none", "dimensions_of_bonding": 3, "is_polar": false, "nearest_neighbours_Å": {"Ba–As": 3.22, "Ba–S": 3.23}, "neighbours": {"Ba": "4 As at 3.22 to 3.59 Å and 2 S at 3.23 and 3.59 Å [BaAs₄S₂ octahedron, uneven bonds, angles 80 to 108°]", "As": "8 Ba at 3.22 to 3.59 Å", "S": "8 Ba (4 at 3.23 and 4 at 3.59 Å)"}, "shortest_distances_of_other_pairs_Å": {"Ba–Ba": 3.78}, "lowest_mixture_of_other_formulas": [{"formula": "Ba3As2", "space_group": "I-42d", "share_of_atoms": 0.714, "formation_energy_eV_per_atom": -1.353, "structure_is_by_analogy": true}, {"formula": "BaS", "space_group": "Fm-3m", "share_of_atoms": 0.286, "formation_energy_eV_per_atom": -2.448, "structure_is_from": "the Materials Project"}], "energy_above_that_mixture_meV_per_atom": -25}, "structure": {"cell": {"a": 9.819, "c": 9.806}, "sites": [["Ba", "16e", 0.0692, 0.1837, 0.3083], ["As", "8d", 0.3729, 0.25, 0.125], ["S", "4a", 0, 0, 0]], "relaxed_in": "r²SCAN+rVV10", "before_relaxation": {"source": "a guess, made by putting other elements into another crystal's structure, and relaxing or resizing it with learned potentials", "space_group": "I-42d", "cell": {"a": 9.86, "c": 9.94}, "sites": [["Ba", "16e", 0.0683, 0.1853, 0.3104], ["As", "8d", 0.3734, 0.25, 0.125], ["S", "4a", 0, 0, 0]]}}, "notes_on_the_results": {"notes": ["Through its 4 As and 2 S, Ba shares faces with 5 Ba, edges with 6 Ba, and corners with 15 Ba (Ba–As/S–Ba 131 to 160°).", "The relaxed crystal is itself among the listed phases, one built by analogy with a form of Ca₄As₂S.", "No moments survive from a start with parallel spins.", "The band gap is indirect, from a point near k = (0.4, 0, 0) to Γ. At their nearest, the two edges' k-points lie 0.26 Å⁻¹ apart. The least direct gap lies at Γ. Here k is in the reciprocal axes of the conventional cell."]}, "run_times": {"relaxation_and_ground_state": ["The learned potential PET-MAD, first guess at the structure, which DFT may not use (14 atoms): 16 s on 4 vCPUs (AMD EPYC).", "r²SCAN+rVV10 single point, 2 runs (14 atoms): 29 s (5×5×5 k-mesh) and 31 s (3×3×3 k-mesh, spin-polarised) on 4 vCPUs (AMD EPYC).", "r²SCAN+rVV10 relaxation (14 atoms, 3×3×3 k-mesh, 5 steps): 8 s on 16 vCPUs (AMD EPYC).", "r²SCAN+rVV10 single point with band energies (14 atoms, 3×3×3 k-mesh, bands at 38 k-points): 14 s on 16 vCPUs (AMD EPYC).", "r²SCAN+rVV10 single point with band energies (14 atoms, 3×3×3 k-mesh, bands at 12 k-points): 18 s on 4 vCPUs (AMD EPYC).", "Together these used 12 vCPU-minutes."]}}